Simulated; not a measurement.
{"formula": "Ba2O(SO4)", "space_group": "C2/m", "property": "band gap", "method": {"name": "HSE06, without phonons or spin–orbit coupling, but for the values that name the coupling", "program": "dft"}, "notes": ["Coordinates of k are in the reciprocal axes of the conventional cell."], "values": {"band_gap_eV": 4.95, "gap_type": "indirect", "valence_top_at": "zone-boundary point k = (1, 0, −0.5)", "conduction_bottom_at": "Γ", "least_direct_gap_eV": 4.98, "least_direct_gap_at": "Γ", "band_gap_with_spin_orbit_eV": 4.95}, "structure": {"cell": {"a": 14.367, "b": 5.845, "c": 7.504, "beta": 116.17}, "sites": [["Ba", "4i", 0.0224, 0, 0.2736], ["Ba", "4i", 0.3473, 0, 0.8906], ["S", "4i", 0.3315, 0, 0.3525], ["O", "4g", 0, 0.2479, 0], ["O", "4i", 0.221, 0, 0.3153], ["O", "4i", 0.3995, 0, 0.5679], ["O", "8j", 0.1489, 0.2918, 0.7412]], "relaxed_in": "r²SCAN", "starting_structure": "a calculated one from the Open Quantum Materials Database"}, "ground_state": {"method": "r²SCAN", "program": "dft", "energy_above_hull_meV_per_atom": 28, "band_gap_eV": 4.0, "magnetic_order": "none"}, "notes_on_the_results": {"notes": ["Spin–orbit coupling doesn't change the gap in r²SCAN on this structure, and so is taken not to change HSE06's."], "on_the_method": {"known_error": "In our tests on crystals other than halides to which it gave 4 to 6 eV, HSE06 missed 14 measured band gaps by 0.4 eV on average, nearly always too narrow, and 28 edges of absorption by as much, either way."}}, "run_times": {"this_property": ["HSE06 single point with band energies (16 atoms, 30 k-points, bands at 5 k-points): 18 s on 16 vCPUs (AMD EPYC).", "r²SCAN+SOC single point with band energies (16 atoms, 36 k-points, with a search for the band edges over many further k-points): 17 s on 16 vCPUs (AMD EPYC).", "Together these used 9.3 vCPU-minutes.", "Of these, the runs added for a study of the band edges with spin–orbit coupling (methods run: r²SCAN+SOC) used 4.5 vCPU-minutes.", "A calculation may also rest on runs that weren't added for it."]}}